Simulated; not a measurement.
{"formula": "Ti6V2Mo", "space_group": "P-1", "property": "plasma frequency and Fermi velocity", "method": {"name": "r²SCAN", "program": "The DFT code and BoltzTraP2 26.3.1", "known_error": "In our tests on 28 metals, its plasma frequencies missed the measured ones by 13% in the median and were mostly too high, most of all in the magnets Fe and FeSn, at 1.7 and 2.6 times the measured."}, "notes": ["BoltzTraP2 interpolated the bands from 8614 irreducible k-points. The sums over the Fermi surface are at 300 K, without spin–orbit coupling. The plasma frequency is Drude's, unscreened. All electrons are taken to have one mean free path λ, which isn't calculated. Correlations that make electrons heavier are left out.", "These are the figures of the magnetic order that is given, and can change much with that order.", "The remaining notes are on the crystal's structure and ground state.", "r²SCAN can give a metal moments that are too large, or that the real one lacks, and can choose the wrong order."], "values": {"plasma_frequency_eV": 2.25, "rms_fermi_velocity_1e5_m_per_s": 1.71, "resistivity_times_mean_free_path_1e-16_ohm_m2": 18.2, "lowest_plasma_frequency_eV": 1.78, "highest_plasma_frequency_eV": 2.76, "resistivity_times_mean_free_path_along_best_axis_1e-16_ohm_m2": 12.9, "resistivity_times_mean_free_path_along_worst_axis_1e-16_ohm_m2": 27.8}, "structure": {"cell": {"a": 2.862, "b": 6.852, "c": 7.686, "alpha": 99.53, "beta": 90.56, "gamma": 98.47}, "sites": [["Ti", "2i", 0.1559, 0.6834, 0.1084], ["Ti", "2i", 0.2909, 0.0038, 0.6656], ["Ti", "2i", 0.4336, 0.3421, 0.2352], ["V", "2i", 0.101, 0.3384, 0.5564], ["Mo", "1a", 0, 0, 0]], "relaxed_in": "r²SCAN", "starting_structure": "a calculated one from the Alexandria database"}, "ground_state": {"method": "r²SCAN", "program": "dft", "energy_above_hull_meV_per_atom": 43, "magnetic_order": "antiferromagnetic"}, "notes_on_the_results": {"notes": ["The plasma frequency is 2.76 eV at 7° from a, 2.11 at 13° from c and 1.78 at 12° from the normal to the ac plane, with a root mean square of 2.25. On their own k-mesh, these sums have 1.09 states per eV and atom at the Fermi level.", "The resistivity times λ is 12.9 × 10⁻¹⁶ Ω m² at 6° from a, 19.5 at 7° from c and 27.8 at 7° from the normal to the ac plane, with a harmonic mean of 18.2."]}, "run_times": {"this_property": ["r²SCAN single point with band energies, 36 runs (18 atoms, 450 k-points, spin-polarised): from 2.1 min (bands at 431 k-points) to 3.4 min (bands at 430 k-points) on 16 vCPUs (AMD EPYC), summing to 1.7 h.", "BoltzTraP2, band interpolation and Boltzmann transport, 4 runs (18 atoms, 30 bands): from 5 s (379 irreducible k-points) to 52 s (2,914 irreducible k-points) on 4 vCPUs (AMD EPYC), summing to 73 s.", "BoltzTraP2, band interpolation and Boltzmann transport (18 atoms, 30 bands, 8,614 irreducible k-points): 3.9 min on 32 vCPUs (AMD EPYC).", "Together these used 29 vCPU-hours."]}}